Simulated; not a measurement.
{"formula": "Cd4BeS5", "space_group": "I-4", "property": "infrared spectrum", "method": {"name": "r²SCAN, from the harmonic vibrations at Γ and the Born charges", "program": "dft", "known_error": "In our tests of r²SCAN on 200 measured infrared and Raman lines of 41 crystals, half of the frequencies were within 1.6% and nine in ten within 7%, soft ones worst, but no intensity was compared with a measurement."}, "notes": ["By symmetry, the optical modes are 6A, seen in Raman spectra alone; and 7B + 7E, seen in both Raman and infrared spectra.", "Only a few kinds of bond are examined in naming a mode's motion, so it may also stretch others.", "The lines are at their harmonic, transverse frequencies. Stability away from Γ wasn't calculated. Intensities are areas, averaged over directions and for a mole of the formula as it's written. A relative one has the largest as 100, and is null where symmetry forbids the line. Brackets give the direction of the field that is absorbed. Only the main shares of the kinetic energy are given.", "The remaining notes are on the crystal's structure and ground state.", "The gap in r²SCAN is typically 20 to 30% too narrow, by our tests."], "structure": {"cell": {"a": 8.922, "c": 5.691}, "sites": [["Cd", "8g", 0.1045, 0.2902, 0.4999], ["Be", "2a", 0, 0, 0], ["S", "2c", 0, 0.5, 0.25], ["S", "8g", 0.0837, 0.8217, 0.786]], "relaxed_in": "r²SCAN", "starting_structure": "a calculated one, made by putting other elements into a structure from the Materials Project or the Crystallography Open Database and relaxing it with the learned potential PET-OMat"}, "values": {"infrared_active_lines": 14, "strongest_line_cm-1": 479, "its_intensity_km_per_mol": 1192, "total_intensity_km_per_mol": 3663, "highest_polar_longitudinal_frequency_cm-1": 507, "lines": [{"frequency_cm-1": 63, "symmetry": "A", "relative_intensity": null, "raman_active": true, "kinetic_energy": "Cd 89%"}, {"frequency_cm-1": 65, "symmetry": "B (∥ c)", "relative_intensity": 0, "raman_active": true, "kinetic_energy": "Cd 89%"}, {"frequency_cm-1": 69, "symmetry": "E (⊥ c)", "relative_intensity": 0, "raman_active": true, "kinetic_energy": "Cd 88%"}, {"frequency_cm-1": 74, "symmetry": "A", "relative_intensity": null, "raman_active": true, "kinetic_energy": "Cd 90%"}, {"frequency_cm-1": 94, "symmetry": "E (⊥ c)", "relative_intensity": 1, "raman_active": true, "kinetic_energy": "Cd 88%"}, {"frequency_cm-1": 102, "symmetry": "B (∥ c)", "relative_intensity": 0, "raman_active": true, "kinetic_energy": "Cd 89%"}, {"frequency_cm-1": 134, "symmetry": "A", "relative_intensity": null, "raman_active": true, "kinetic_energy": "Cd 99%"}, {"frequency_cm-1": 202, "symmetry": "E (⊥ c)", "relative_intensity": 72, "raman_active": true, "kinetic_energy": "S 65%, Cd 29%", "motion": "shifts BeS₄ groups"}, {"frequency_cm-1": 208, "symmetry": "B (∥ c)", "relative_intensity": 39, "raman_active": true, "kinetic_energy": "S 65%, Cd 29%", "motion": "shifts BeS₄ groups"}, {"frequency_cm-1": 254, "symmetry": "A", "relative_intensity": null, "raman_active": true, "kinetic_energy": "S 87%", "motion": "turns BeS₄ groups"}, {"frequency_cm-1": 263, "symmetry": "E (⊥ c)", "relative_intensity": 1, "raman_active": true, "kinetic_energy": "S 90%", "motion": "turns BeS₄ groups"}, {"frequency_cm-1": 264, "symmetry": "B (∥ c)", "relative_intensity": 6, "raman_active": true, "kinetic_energy": "S 92%", "motion": "stretches Cd–S"}, {"frequency_cm-1": 273, "symmetry": "E (⊥ c)", "relative_intensity": 29, "raman_active": true, "kinetic_energy": "S 93%", "motion": "stretches Cd–S"}, {"frequency_cm-1": 286, "symmetry": "B (∥ c)", "relative_intensity": 0, "raman_active": true, "kinetic_energy": "S 91%", "motion": "stretches Cd–S"}, {"frequency_cm-1": 290, "symmetry": "B (∥ c)", "relative_intensity": 6, "raman_active": true, "kinetic_energy": "S 95%", "motion": "bends BeS₄ groups"}, {"frequency_cm-1": 302, "symmetry": "E (⊥ c)", "relative_intensity": 0, "raman_active": true, "kinetic_energy": "S 92%", "motion": "stretches Cd–S"}, {"frequency_cm-1": 302, "symmetry": "A", "relative_intensity": null, "raman_active": true, "kinetic_energy": "S 91%", "motion": "bends BeS₄ groups"}, {"frequency_cm-1": 318, "symmetry": "A", "relative_intensity": null, "raman_active": true, "kinetic_energy": "S 99%", "motion": "stretches Be–S symmetrically"}, {"frequency_cm-1": 473, "symmetry": "B (∥ c)", "relative_intensity": 50, "raman_active": true, "kinetic_energy": "Be 88%", "motion": "stretches Be–S antisymmetrically"}, {"frequency_cm-1": 479, "symmetry": "E (⊥ c)", "relative_intensity": 100, "raman_active": true, "kinetic_energy": "Be 88%", "motion": "stretches Be–S antisymmetrically"}]}, "ground_state": {"method": "r²SCAN", "program": "dft", "energy_above_hull_meV_per_atom": 25, "magnetic_order": "none"}, "notes_on_the_results": {"notes": ["The Born charges, as means over directions and each element's atoms, are 2.17 for Cd, 1.86 for Be and −2.11 for S."]}, "run_times": {"this_property": ["r²SCAN DFPT Γ-point phonons, permittivity and Born charges with their ground state (10 atoms, 81 k-points, further k-points of its own for the field's response): 49 s on 16 vCPUs (AMD EPYC)."]}}